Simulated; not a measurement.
{"formula": "Sr2HfTiO6", "space_group": "Fm-3m", "property": "Bader charges", "method": {"name": "r²SCAN, with Bader's analysis of the density", "program": "our DFT code", "known_error": "In our tests on over 100 crystals, our DFT code's and VASP's mean charges of an element differed by 0.01 e in the median, and by about 0.3 e at most, in perchlorates, where our DFT code's match a calculation with all the electrons."}, "notes": ["A Bader charge is not an oxidation state: in a salt it's usually smaller, and in an alloy it also counts how the atoms share the space.", "Our own script averages the atoms' charges, and gives any maximum of the density on a bond between two like atoms of a non-metal or metalloid to those atoms.", "The values leave out spin–orbit coupling.", "The remaining notes are on the crystal's structure and ground state.", "In a wide-gap oxide of Ti, V, Nb, Ta, Mo or W, the gap in r²SCAN is typically 0 to 15% below the measured edge of absorption, by our tests."], "values": {"mean_charges_e": {"Sr": 1.64, "Hf": 2.66, "Ti": 2.37, "O": -1.38}, "mean_basin_volumes_Å3": {"Sr": 16.4, "Hf": 9.5, "Ti": 6.6, "O": 13.4}}, "structure": {"cell": {"a": 8.02}, "sites": [["Sr", "8c", 0.25, 0.25, 0.25], ["Hf", "4a", 0, 0, 0], ["Ti", "4b", 0.5, 0.5, 0.5], ["O", "24e", 0.2565, 0, 0]], "relaxed_in": "r²SCAN", "starting_structure": "a calculated one from the Alexandria database"}, "ground_state": {"method": "r²SCAN", "program": "our DFT code", "energy_above_hull_meV_per_atom": 23, "magnetic_order": "none"}, "run_times": {"this_property": ["Our DFT code, r²SCAN single point with Bader charges (10 atoms, 7×7×7 k-mesh): 6 s on 4 vCPUs (AMD EPYC)."]}}